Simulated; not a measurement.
{"formula": "ZnS", "space_group": "P6_3mc", "property": "point defect", "of": {"defect": "Zn on S's site", "site": ["S", "2b", "1/3", "2/3", 0.2186]}, "method": {"name": "HSE06 supercell at one k-point, with the atoms held where r²SCAN left them after a search in PBEsol, and corrected for its size", "program": "VASP 6.6.1, with our DFT code for the band gap and the permittivities, and pydefect 0.10.1 for the correction", "known_error": "This sort of defect wasn't checked systematically, but donors' levels deeper than 0.1 eV were 0.3 eV from measured ones on average, and anion vacancies' 0.5 eV."}, "notes": ["Only the nearest neighbours are listed, so longer bonds may be left out.", "The remaining notes are on the crystal's structure and ground state.", "The gap in r²SCAN is typically 20 to 30% too narrow, by our tests."], "caution": "Some of these results are doubtful; see the notes after them.", "structure": {"cell": {"a": 3.81, "c": 24.913}, "sites": [["Zn", "2a", 0, 0, 0], ["Zn", "2b", "1/3", "2/3", 0.1249], ["Zn", "2b", "1/3", "2/3", 0.3751], ["Zn", "2b", "1/3", "2/3", 0.75], ["S", "2a", 0, 0, 0.0937], ["S", "2b", "1/3", "2/3", 0.2186], ["S", "2b", "1/3", "2/3", 0.4688], ["S", "2b", "1/3", "2/3", 0.8438]], "relaxed_in": "r²SCAN", "starting_structure": "a measured one from the Crystallography Open Database"}, "values": {"host_band_gap_eV": 3.39, "stable_charges": [2, 1, 0, -1], "transition_levels": [{"charges": "+2/+1", "above_valence_band_eV": 1.8, "below_conduction_band_eV": 1.59}, {"charges": "+1/0", "above_valence_band_eV": 2.0, "below_conduction_band_eV": 1.39}, {"charges": "0/-1", "above_valence_band_eV": 2.96, "below_conduction_band_eV": 0.43}]}, "ground_state": {"method": "r²SCAN", "program": "our DFT code", "energy_above_hull_meV_per_atom": 0, "magnetic_order": "none"}, "notes_on_the_results": {"notes": ["Charges from +2 to −4 were calculated, in a supercell of 112 atoms whose images lie 10.1 Å apart. There, at one mean-value k-point, away from Γ, VASP relaxed 20 defect structures with PBEsol, and then, with r²SCAN, the best at each charge that the defect held. A relaxation stops, often at its first step in the second functional, once it is predicted to gain under 4 meV more in the first or 8 meV in the second, and that gain is counted. One that runs out of steps may have up to 50 meV left. The size correction (after Kumagai and Oba) uses a static permittivity of 8.5 to 8.6 by axis. Of three sites it is on the one that is lowest at a charge of −4, by 0.00 and 0.09 eV in PBEsol. Its other charges were started only there, and on another site its levels may differ. Of the four sites that S has, only three were calculated.", "VASP then ran HSE06 on five of the defect's structures and on the perfect cell, with the atoms held. Those are the states that were stable in r²SCAN or might become so, and the hybrid hasn't tested any other charge. The valence-band top is the perfect cell's highest level, moved by r²SCAN's step from its k-point to the true top, and the gap of 3.4 eV is HSE06's by our DFT code.", "As the Fermi level rises through the gap, the defect's charge goes from +2 to +1, then 0, then −1. (+2/+1) lies 1.80 eV above the valence-band top and 1.59 eV below the conduction-band bottom. (+1/0) lies 2.00 eV above the valence-band top and 1.39 eV below the conduction-band bottom. (0/−1) lies 2.96 eV above the valence-band top and 0.43 eV below the conduction-band bottom.", "Counting from the valence-band top, the study from r²SCAN's energies, in the same gap, has (+2/+1) at 1.70 eV; (+1/0) at 1.92 eV; (0/−1) at 2.83 eV.", "At a charge of −1, with one unpaired electron and 70% of the atoms' spin on three Zn, it has 4 Zn at 2.32 to 2.43 Å, where S had 4 Zn at 2.33 Å, and lies 0.3 Å off the site. At a charge of 0, it has 4 Zn at 2.40 to 2.44 Å, where S had 4 Zn at 2.33 Å, and lies 0.3 Å off the site. At a charge of +1, with one unpaired electron and 68% of the atoms' spin on three Zn, it has 4 Zn at 2.44 to 2.83 Å, where S had 4 Zn at 2.33 Å. At a charge of +2, it has 4 Zn at 2.76 to 2.83 Å, where S had 4 Zn at 2.33 Å.", "The charge +1 is stable by only 0.10 eV, which is within this method's error, so it may not be stable at all. HSE06 often makes so wide a gap too narrow, by a few tenths of an eV or, in the widest, by over 2 eV, so levels may lie further from one edge or both than is given, and one just inside the true gap may be missed.", "Another form of this crystal is 1 meV per atom lower, so this one may be unstable to a distortion that this supercell can't hold."]}, "run_times": {"this_property": ["Our DFT code, r²SCAN single point (16 atoms, 36 k-points): 8 s on 4 vCPUs (Intel Xeon 6975P-C).", "Our DFT code, HSE06 single point (16 atoms, 36 k-points): 28 s on 16 vCPUs (AMD EPYC).", "Our DFT code, r²SCAN single point with band energies (16 atoms, 128 k-points, bands at 4 k-points): 19 s on 4 vCPUs (Intel Xeon 6975P-C).", "Our DFT code, r²SCAN DFPT Γ-point phonons, permittivity and Born charges with their ground state (16 atoms, 98 k-points, further k-points of its own for the field's response): 97 s on 16 vCPUs (AMD EPYC).", "pydefect, finite-size charge corrections, 25 runs: 2 to 4 s each on 4 vCPUs (AMD EPYC), summing to 76 s.", "Its runs, timed or not, include those on the perfect crystal, and the semilocal search for the defect's structures."]}}